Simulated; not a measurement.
{"formula": "BiMnO3", "space_group": "Cc", "property": "band gap", "method": {"name": "HSE06, without phonons or spin–orbit coupling", "program": "dft", "known_error": "In our tests on 44 magnetic insulators of 3d metals, HSE06 missed the measured gap, mostly an edge of absorption, by 0.7 eV on average, and was usually too wide."}, "notes": ["The least direct gap is taken within one spin.", "Spin–orbit coupling, which is left out, may narrow or close this gap.", "In our tests on 266 insulators with bismuth, it took 0.45 eV off the gap in the median, and up to 1.7.", "HSE06's band edges were sought on its k-mesh, at points where the ground state's bands lie at or near their edges, and where its own levels pointed to a narrower gap. So a place that symmetry doesn't fix is usually taken from those bands, and is only rough.", "HSE06 can hold up moments and open a false gap in a compound that is really a metal, as many with one d electron or a mixed valence are.", "HSE06 with spin–orbit coupling isn't set up here for magnets.", "Coordinates of k are in the reciprocal axes of the conventional cell.", "The remaining notes are on the crystal's structure and ground state.", "A crystal with this formula and space group has been made, but this one began from another, predicted structure, and needn't have the same arrangement of atoms.", "r²SCAN+U can choose the wrong magnetic order, or give one to a crystal that really has none."], "caution": "The crystal's structure or ground state is in some doubt; see the notes after the results.", "structure": {"cell": {"a": 9.673, "b": 5.57, "c": 5.66, "beta": 125.42}, "sites": [["Bi", "4a", 0, 0.249, 0], ["Mn", "4a", 0.2195, 0.2502, 0.6551], ["O", "4a", 0.1712, 0.0114, 0.8762], ["O", "4a", 0.237, 0.4616, 0.3632], ["O", "4a", 0.4669, 0.1846, 0.8668]], "relaxed_in": "r²SCAN+U (U = 1.7 eV on Mn)", "starting_structure": "a calculated one from the Alexandria database"}, "values": {"band_gap_eV": 0.33, "gap_type": "indirect", "valence_top_at": "near k = (0.67, 0, 0.27)", "conduction_bottom_at": "zone-boundary point k = (1, 0, 0)", "least_direct_gap_eV": 0.56, "least_direct_gap_at": "near k = (0.76, 0, 0.22)", "band_gap_with_spin_orbit_eV": null, "sizes_of_the_largest_moments_within_atomic_spheres_μB": {"Mn": 3.41}}, "measured": ["Measured on BiMnO3 (monoclinic distorted perovskite, C2/c): band gap 0.9 eV (powder, soft X-ray emission and absorption).", "Measured on BiMnO3 (monoclinic perovskite, C2): ordered moment 3.2 μB (for Mn, 20 K, neutron powder diffraction)."], "ground_state": {"method": "r²SCAN+U", "program": "dft", "energy_above_hull_meV_per_atom": 28, "band_gap_eV": 0.0, "band_gap_with_spin_orbit_eV": 0.0, "magnetic_order": "ferromagnetic", "kind_of_order_is_decided_in_this_method": false}, "notes_on_the_results": {"notes": ["Both edges belong to the majority spin.", "The remaining notes are on the crystal's structure and ground state.", "Another structure of this formula, one from the Materials Project in space group C2/c, lies 6 meV per atom below the crystal.", "The crystal comes out as a metal with its U, which suits insulators: a U favours moments, and an order of charges or orbitals that would open a gap can be missed."]}, "run_times": {"this_property": ["HSE06 single point with band energies, 4 runs (10 atoms, 5×5×5 k-mesh, spin-polarised): from 40 s to 2.9 min (both of those: bands at 14 k-points) on 16 vCPUs, summing to 6.3 min.", "PBEsol+U single point, 2 runs (10 atoms, 3×3×3 k-mesh, spin-polarised): 7 to 8 s each on 4 vCPUs (Intel Xeon).", "PBEsol+U search for the lowest filling of the orbitals (10 atoms, 3×3×3 k-mesh, spin-polarised, light settings): 9 s on 4 vCPUs (Intel Xeon).", "Together these used 1.7 vCPU-hours."]}}